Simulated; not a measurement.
{"formula": "ZrNbPt4", "space_group": "C2/m", "property": "relaxed structure and formation energy", "method": {"name": "r²SCAN", "program": "our DFT code", "known_error": "On alloys and other crystals with few anions or none in our tests, it missed measured formation enthalpies by 0.05 eV per atom and volumes by 1.5% on average. Its competing phases and elements may have used any of our builds. Put on one zero, their energies agreed within 0.13 meV per atom in nine of ten, but about one magnetic run in fifty ended in another state."}, "notes": ["A learned potential took the relaxation's first steps, and DFT finished it. No distortion of lower symmetry was looked for, except any that an order of spins or orbitals brings, so the crystal may be unstable against one.", "The values with spin–orbit coupling rest on a further run, with no atom moved. All the others leave it out. In our tests on six compounds, our DFT code and VASP differed by 0.01 eV per atom on average in the coupling's effect on the formation energy.", "The hull is built from a list of measured and predicted phases of these elements, in the same method. Most of those were relaxed by a learned potential and then loosely by DFT, which in a few left the potential's cell as it was.", "In our tests the cohesive energies of 22 transition metals missed by 0.4 eV per atom on average, and a compound carries its elements' errors in proportion.", "The states at the Fermi level are averaged over about 0.1 eV.", "A label such as Pt1 counts that element's sites, in the structure's order.", "The formation energy is relative to ω-Zr (lower in r²SCAN than its usual form), bcc Nb and fcc Pt.", "Our list of phases has no other structure of this formula, so none was compared."], "values": {"formation_energy_eV_per_atom": -0.928, "energy_above_hull_meV_per_atom": 55, "cohesive_energy_eV_per_atom": 6.74, "band_gap_eV": 0.0, "states_at_fermi_level_per_eV_per_atom": 0.3, "unenhanced_sommerfeld_coefficient_mJ_per_K2_per_mol_of_atoms": 0.7, "density_g_per_cm3": 15.84, "volume_Å3_per_atom": 16.85, "magnetic_order": "none", "formation_energy_with_spin_orbit_eV_per_atom": -0.895, "band_gap_with_spin_orbit_eV": 0.0, "states_at_fermi_level_with_spin_orbit_per_eV_per_atom": 0.32, "dimensions_of_bonding": 3, "is_polar": false, "nearest_neighbours_Å": {"Nb–Pt": 2.75, "Pt–Pt": 2.75, "Zr–Pt": 2.83}, "neighbours": {"Zr": "10 Pt (4 at 2.83, 4 at 2.85 and 2 at 2.88 Å), 2 Nb at 3.44 Å and 2 Zr at 3.45 Å", "Nb": "10 Pt (4 at 2.75, 4 at 2.76 and 2 at 2.91 Å), 2 Zr at 3.44 Å and 2 Nb at 3.45 Å", "Pt1": "6 Pt at 2.75 to 3.29 Å, 2 Nb at 2.76 Å and 3 Zr (2 at 2.85 and 1 at 2.88 Å)", "Pt2": "3 Nb (2 at 2.75 and 1 at 2.91 Å), 6 Pt (5 at 2.75 to 2.86 and 1 at 3.29 Å) and 2 Zr at 2.83 Å"}, "lowest_mixture_of_other_formulas": [{"formula": "ZrPt3", "space_group": "P6_3/mmc", "share_of_atoms": 0.667, "formation_energy_eV_per_atom": -1.119, "structure_is_from": "the Materials Project"}, {"formula": "NbPt", "space_group": "P4/mmm", "share_of_atoms": 0.333, "formation_energy_eV_per_atom": -0.71, "structure_is_by_analogy": true}], "energy_above_that_mixture_meV_per_atom": 55}, "structure": {"cell": {"a": 9.205, "b": 3.445, "c": 6.872, "beta": 111.84}, "sites": [["Zr", "2a", 0, 0, 0], ["Nb", "2c", 0, 0, 0.5], ["Pt", "4i", 0.3371, 0, 0.1799], ["Pt", "4i", 0.3406, 0, 0.6603]], "relaxed_in": "r²SCAN", "before_relaxation": {"source": "a calculated one from the Alexandria database", "space_group": "C2/m", "cell": {"a": 9.271, "b": 3.461, "c": 6.927, "beta": 111.76}, "sites": [["Zr", "2a", 0, 0, 0], ["Nb", "2c", 0, 0, 0.5], ["Pt", "4i", 0.3374, 0, 0.1793], ["Pt", "4i", 0.3405, 0, 0.6607]]}}, "notes_on_the_results": {"notes": ["No lower state came from starting with parallel or opposed spins."]}, "run_times": {"relaxation_and_ground_state": ["The learned potential PET-MAD, first guess at the structure, which DFT may not use (6 atoms): 11 s on 4 vCPUs (Intel Xeon).", "Our DFT code, r²SCAN single point, 9 runs (6 atoms): from 11 s (384 k-points, light settings) to 32 s (945 k-points) on 4 vCPUs (Intel Xeon), summing to 2.9 min.", "Our DFT code, r²SCAN single point, 4 runs (12 atoms, spin-polarised, light settings): from 7 s (192 k-points) to 21 s (200 k-points) on 16 vCPUs, summing to 55 s.", "Our DFT code, r²SCAN relaxation, 2 runs (6 atoms): 13 s (480 k-points, 5 steps) and 14 s (945 k-points, 4 steps) on 16 vCPUs (Intel Xeon).", "Our DFT code, r²SCAN single point with band energies (6 atoms, 480 k-points, bands at 614 k-points): 7 s on 16 vCPUs (AMD EPYC).", "Our DFT code, r²SCAN single point with density of states (6 atoms, 240 k-points, 1,920-point k-mesh for the density of states): 15 s on 16 vCPUs (Intel Xeon).", "Our DFT code, r²SCAN+SOC single point with density of states (6 atoms, 240 k-points, 1,920-point k-mesh for the density of states): 35 s on 16 vCPUs (Intel Xeon).", "Together these used 49 vCPU-minutes."]}}